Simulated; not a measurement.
{"formula": "PrNpO2I2", "space_group": "P4mm", "property": "Bader charges", "method": {"name": "r²SCAN+rVV10, with Bader's analysis of the density", "program": "our DFT code", "known_error": "In our tests on ten compounds of lanthanides with 4f in the core, our DFT code's charge on the lanthanide was 0.03 to 0.08 e higher than VASP's, and no other element's differed by more."}, "notes": ["A Bader charge is not an oxidation state: in a salt it's usually smaller, and in an alloy it also counts how the atoms share the space.", "Our own script averages the atoms' charges, and gives any maximum of the density on a bond between two like atoms of a non-metal or metalloid to those atoms.", "The values leave out spin–orbit coupling.", "The remaining notes are on the crystal's structure and ground state.", "Pr is calculated as trivalent, with its 4f electrons held in the core, so their moment and levels are left out. Its PAW file is pslibrary's, regenerated with an added f projector that was set by agreement with VASP.", "Pr's filled 4f level can really lie above the anions' bands, and narrow the gap greatly.", "A partly filled 5f shell has several states in r²SCAN, and a calculation can end in one that is up to 0.1 eV per atom above the lowest, with another gap and another ranking of the magnetic orders.", "The ground state's moments on neptunium are the spins alone, without the orbital moments that spin–orbit coupling brings. The real moments on neptunium, and their order, may be quite different, or they may vanish.", "r²SCAN puts the filled 5f levels of neptunium too high and the empty ones too low, so the real gap may be much wider than r²SCAN's, as it was by 1.5 to 2 eV in our tests of three dioxides.", "r²SCAN+rVV10 can choose the wrong magnetic order, or give one to a crystal that really has none."], "structure": {"cell": {"a": 4.07, "c": 9.168}, "sites": [["Pr", "1a", 0, 0, 0], ["Np", "1b", 0.5, 0.5, 0.2616], ["O", "2c", 0.5, 0, 0.1313], ["I", "1a", 0, 0, 0.4579], ["I", "1b", 0.5, 0.5, 0.7957]], "relaxed_in": "r²SCAN+rVV10", "starting_structure": "a calculated one from the Open Quantum Materials Database"}, "values": {"mean_charges_e": {"Pr": 2.11, "Np": 2.03, "O": -1.37, "I": -0.7}, "mean_basin_volumes_Å3": {"Pr": 18.6, "Np": 20.2, "O": 12.8, "I": 43.7}}, "ground_state": {"method": "r²SCAN+rVV10", "program": "our DFT code", "energy_above_hull_meV_per_atom": 28, "magnetic_order_without_4f_moments": "antiferromagnetic"}, "run_times": {"this_property": ["Our DFT code, r²SCAN+rVV10 single point with Bader charges (12 atoms, 147 k-points, spin-polarised): 21 s on 16 vCPUs (AMD EPYC)."]}}